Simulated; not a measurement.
{"series": "Liners between two crystals of WSi2(110)", "what_changes": "the liner, which is one sheet, a film of about 1 nm, or a few such films", "about": "These values are gathered from the members' own records, and the series may have further members that aren't given here. A pair of members is compared in the methods that have both. The methods disagree on it if two put it in opposite orders, each by more than any stated margin, and it's otherwise too close to tell if one is within that margin. Signs are counted likewise. A percentage is null where the mean size is within the margin. Agreement between methods doesn't show that they're right.", "quantities": [{"quantity": "the specific resistance at 300 K, in fΩ m²", "methods_and_checks": [{"for": ["4 atomic planes of Ru(0001)", "4 atomic planes of Ta(110)", "4 atomic planes of TiN(001)", "7 atomic planes of N-terminated TiN(111)", "7 atomic planes of N-terminated rock-salt TaN(111)", "7 atomic planes of Ta-terminated rock-salt TaN(111)", "7 atomic planes of Ti-terminated TiN(111)", "one sheet of graphene"], "about": "Landauer transmission at zero bias between perfect leads, by plane-wave DFT, with every method on one structure. The value is 1/G − (1/G₁ + 1/G₂)/2, where G₁ and G₂ are the ballistic conductances of the two leads alone. This method missed its lab check. On sharp joins of 27 pairs of elemental metals, the main method differed from the resistances measured in cold, mostly sputtered multilayers by a factor of 1.8 on average, with 16 too high, and several off by over threefold. A magnet counted by a quarter of the sum of its two spins' resistances. Without the 4 pairs that mix most in those samples the mean factor was 1.6. Where two pairs' measurements differ by over 75%, it ordered them rightly 83% of the time. Through a layer of h-BN it was many orders of magnitude under the one measurement, whose transferred sheet may not have been in clean contact. We found no usable measurement for a conducting liner, a residue or a compound's join."}, {"for": ["about 10 Å of melt-quenched TaN", "about 10 Å of melt-quenched TiN"], "about": "Landauer transmission at zero bias between perfect leads, by plane-wave DFT, with every method on one structure. The value is 1/G − (1/G₁ + 1/G₂)/2, where G₁ and G₂ are the ballistic conductances of the two leads alone. Each quenched film is another random sample. In our first ten, a film's three samples spanned a median 19% in resistance, and 5% (but up to 42%) in rigid work. So a difference of that size between members may be chance, however well the methods agree on it. This method missed its lab check. On sharp joins of 27 pairs of elemental metals, the main method differed from the resistances measured in cold, mostly sputtered multilayers by a factor of 1.8 on average, with 16 too high, and several off by over threefold. A magnet counted by a quarter of the sum of its two spins' resistances. Without the 4 pairs that mix most in those samples the mean factor was 1.6. Where two pairs' measurements differ by over 75%, it ordered them rightly 83% of the time. Through a layer of h-BN it was many orders of magnitude under the one measurement, whose transferred sheet may not have been in clean contact. We found no usable measurement for a conducting liner, a residue or a compound's join."}], "members": [{"member": "4 atomic planes of Ru(0001)", "note": "1:3:1 cells of WSi2:Ru:WSi2, with their closest rows 0° apart and strains of up to 2.5%. In r²SCAN, PBEsol, LAK and PBEsol+SOC: a crystal has few channels. ", "r²SCAN": 11.7, "PBEsol": 11.0, "LAK": 11.9, "PBEsol+SOC": 13.6}, {"member": "4 atomic planes of Ta(110)", "note": "3:7:3 cells of WSi2:Ta:WSi2, with their closest rows 6° apart and strains of up to 1.9%. In r²SCAN, PBEsol, LAK and PBEsol+SOC: a crystal has few channels. ", "r²SCAN": 9.13, "PBEsol": 8.88, "LAK": 9.96, "PBEsol+SOC": 10.7}, {"member": "4 atomic planes of TiN(001)", "note": "6:12:6 cells of WSi2:TiN:WSi2, with their closest rows of metal or Si atoms 3° apart and strains of up to 2.3%. In r²SCAN, PBEsol, LAK and PBEsol+SOC: a crystal has few channels. Other forms, in r²SCAN: 14.4 (0.02 J/m² higher).", "r²SCAN": 9.68, "PBEsol": 9.77, "LAK": 9.96, "PBEsol+SOC": 12.8}, {"member": "7 atomic planes of N-terminated TiN(111)", "note": "3:7:3 cells of WSi2:TiN:WSi2, with their closest rows of metal or Si atoms 19° apart and strains of up to 1.0%. In r²SCAN, PBEsol, LAK and PBEsol+SOC: a crystal has few channels. ", "r²SCAN": 11.3, "PBEsol": 10.4, "LAK": 12.1, "PBEsol+SOC": 11.8}, {"member": "7 atomic planes of N-terminated rock-salt TaN(111)", "note": "3:7:3 cells of WSi2:TaN:WSi2, with their closest rows of metal or Si atoms 19° apart and strains of up to 3.4%. The given form has no atoms added or taken. At the TaN's face with the lower WSi2, the outer N atoms have slipped sideways, to lie nearly over the next N plane's, as in WC-type TaN. At the TaN's face with the upper WSi2, the outer N atoms have slipped sideways, to lie nearly over the next N plane's, as in WC-type TaN. In r²SCAN, PBEsol, LAK and PBEsol+SOC: a crystal has few channels. ", "r²SCAN": 46.8, "PBEsol": 40.1, "LAK": 48.0, "PBEsol+SOC": 44.1}, {"member": "7 atomic planes of Ta-terminated rock-salt TaN(111)", "note": "3:7:3 cells of WSi2:TaN:WSi2, with their closest rows of metal or Si atoms 19° apart and strains of up to 3.4%. In r²SCAN, PBEsol, LAK and PBEsol+SOC: a crystal has few channels. These values are for the TaN's ideal Ta face. The lowest form that we found with N moved out from beneath such a face (1 N at the lower face and 1 N at the upper face, where each plane has 7 sites) is 0.06 J/m² higher in r²SCAN (0.6% of the two interfaces' summed works). Single points by RPBE put it lower.", "r²SCAN": 15.6, "PBEsol": 15.4, "LAK": 16.0, "PBEsol+SOC": 15.9}, {"member": "7 atomic planes of Ti-terminated TiN(111)", "note": "3:7:3 cells of WSi2:TiN:WSi2, with their closest rows of metal or Si atoms 19° apart and strains of up to 1.0%. In r²SCAN, PBEsol, LAK and PBEsol+SOC: a crystal has few channels. ", "r²SCAN": 8.97, "PBEsol": 8.29, "LAK": 9.03, "PBEsol+SOC": 9.45}, {"member": "about 10 Å of melt-quenched TaN", "note": "The film is disordered, apart from any layering: in its most ordered slice of 16 heavy atoms, the strongest Bragg peak off the normal has 0.81 of a lattice's amplitude, against 0.70 for random places. Of its 37 N atoms, the lower lead bonds to 2 and the upper to 3. In r²SCAN, PBEsol, LAK and PBEsol+SOC: a crystal has few channels. Other samples, in r²SCAN: 19.4 (0.14 J/m² higher) and 22.8 (0.24 J/m² higher).", "r²SCAN": 18.3, "PBEsol": 15.8, "LAK": 19.4, "PBEsol+SOC": 17.1}, {"member": "about 10 Å of melt-quenched TiN", "note": "The film is disordered, apart from any layering: in its most ordered slice of 16 heavy atoms, the strongest Bragg peak off the normal has 0.83 of a lattice's amplitude, against 0.69 for random places. Of its 40 N atoms, the lower lead bonds to 4 and the upper to 4. In r²SCAN, PBEsol, LAK and PBEsol+SOC: a crystal has few channels. Other samples, in r²SCAN: 14.5 (0.13 J/m² higher) and 18.5 (0.14 J/m² higher).", "r²SCAN": 14.3, "PBEsol": 13.6, "LAK": 14.9, "PBEsol+SOC": 13.6}, {"member": "one sheet of graphene", "note": "4:13:4 cells of WSi2:C:WSi2, with their closest rows (zigzag in the sheet) 16° apart and strains of up to 1.2%. In r²SCAN, PBEsol, LAK and PBEsol+SOC: a crystal has few channels. ", "r²SCAN": 31.0, "PBEsol": 24.8, "LAK": 37.2, "PBEsol+SOC": 29.5}], "agreement": {"margin": 0.02, "all methods": {"on_each_member's_sign": {"agree": 10, "disagree": 0}, "on_each_pair's_order": {"agree": 41, "disagree": 2, "too_close_to_tell": 2}}, "PBEsol against r²SCAN": {"on_each_member's_sign": {"agree": 10, "disagree": 0}, "on_each_pair's_order": {"agree": 45, "disagree": 0}, "mean_difference": -1.87, "mean_absolute_difference_as_percent_of_the_mean_size": 10.7, "mean_absolute_difference_in_changes_between_members_as_percent_of_their_mean_size": 20.8}, "LAK against r²SCAN": {"on_each_member's_sign": {"agree": 10, "disagree": 0}, "on_each_pair's_order": {"agree": 43, "disagree": 1, "too_close_to_tell": 1}, "mean_difference": 1.17, "mean_absolute_difference_as_percent_of_the_mean_size": 6.6, "mean_absolute_difference_in_changes_between_members_as_percent_of_their_mean_size": 12.3}, "PBEsol+SOC against r²SCAN": {"on_each_member's_sign": {"agree": 10, "disagree": 0}, "on_each_pair's_order": {"agree": 43, "disagree": 1, "too_close_to_tell": 1}, "mean_difference": 0.177, "mean_absolute_difference_as_percent_of_the_mean_size": 7.9, "mean_absolute_difference_in_changes_between_members_as_percent_of_their_mean_size": 17.0}}}, {"quantity": "the work of adhesion (the least, where several interfaces were parted), in J/m²", "methods_and_checks": ["Plane-wave DFT, at 0 K, with the other methods as single points. Works of adhesion missed our lab check, on 12 similar pairs, nearly all with Cu. Clean cells at 0 K differed from the measurements, most of which were made hot, by 99% of their size on average (10 too high)."], "members": [{"member": "4 atomic planes of Ru(0001)", "note": "1:3:1 cells of WSi2:Ru:WSi2, with their closest rows 0° apart and strains of up to 2.5%.", "r²SCAN": 4.83, "PBEsol": 5.12, "RPBE": 4.16}, {"member": "4 atomic planes of Ta(110)", "note": "3:7:3 cells of WSi2:Ta:WSi2, with their closest rows 6° apart and strains of up to 1.9%.", "r²SCAN": 4.64, "PBEsol": 4.77, "RPBE": 4.04}, {"member": "4 atomic planes of TiN(001)", "note": "6:12:6 cells of WSi2:TiN:WSi2, with their closest rows of metal or Si atoms 3° apart and strains of up to 2.3%.", "r²SCAN": 1.38, "PBEsol": 1.54, "RPBE": 0.93}, {"member": "7 atomic planes of N-terminated TiN(111)", "note": "3:7:3 cells of WSi2:TiN:WSi2, with their closest rows of metal or Si atoms 19° apart and strains of up to 1.0%.", "r²SCAN": 2.51, "PBEsol": 3.24, "RPBE": 1.91}, {"member": "7 atomic planes of N-terminated rock-salt TaN(111)", "note": "3:7:3 cells of WSi2:TaN:WSi2, with their closest rows of metal or Si atoms 19° apart and strains of up to 3.4%. The given form has no atoms added or taken. At the TaN's face with the lower WSi2, the outer N atoms have slipped sideways, to lie nearly over the next N plane's, as in WC-type TaN. At the TaN's face with the upper WSi2, the outer N atoms have slipped sideways, to lie nearly over the next N plane's, as in WC-type TaN. Its work is counted to the lower of two forms of the bare TaN, rebuilt or as cut, and so needn't be that of a quick cleavage. No cut within the TaN was tried, and one may be weaker.", "r²SCAN": 1.74, "PBEsol": 2.21, "RPBE": 1.05}, {"member": "7 atomic planes of Ta-terminated rock-salt TaN(111)", "note": "3:7:3 cells of WSi2:TaN:WSi2, with their closest rows of metal or Si atoms 19° apart and strains of up to 3.4%. These values are for the TaN's ideal Ta face. The lowest form that we found with N moved out from beneath such a face (1 N at the lower face and 1 N at the upper face, where each plane has 7 sites) is 0.06 J/m² higher in r²SCAN (0.6% of the two interfaces' summed works). Single points by RPBE put it lower.", "r²SCAN": 4.9, "PBEsol": 5.11, "RPBE": 4.29}, {"member": "7 atomic planes of Ti-terminated TiN(111)", "note": "3:7:3 cells of WSi2:TiN:WSi2, with their closest rows of metal or Si atoms 19° apart and strains of up to 1.0%.", "r²SCAN": 4.55, "PBEsol": 4.73, "RPBE": 3.98}, {"member": "one sheet of graphene", "note": "4:13:4 cells of WSi2:C:WSi2, with their closest rows (zigzag in the sheet) 16° apart and strains of up to 1.2%.", "r²SCAN+rVV10": 0.5, "rev-vdW-DF2": 0.45, "vdW-DF-cx": 0.51}], "agreement": {"margin": 0.05, "all methods": {"on_each_member's_sign": {"agree": 8, "disagree": 0}, "on_each_pair's_order": {"agree": 19, "disagree": 0, "too_close_to_tell": 2}}, "PBEsol against r²SCAN": {"on_each_member's_sign": {"agree": 7, "disagree": 0}, "on_each_pair's_order": {"agree": 19, "disagree": 0, "too_close_to_tell": 2}, "mean_difference": 0.31, "mean_absolute_difference_as_percent_of_the_mean_size": 8.8, "mean_absolute_difference_in_changes_between_members_as_percent_of_their_mean_size": 13.4}, "RPBE against r²SCAN": {"on_each_member's_sign": {"agree": 7, "disagree": 0}, "on_each_pair's_order": {"agree": 21, "disagree": 0}, "mean_difference": -0.599, "mean_absolute_difference_as_percent_of_the_mean_size": 17.1, "mean_absolute_difference_in_changes_between_members_as_percent_of_their_mean_size": 4.9}}}, {"quantity": "the least rigid work of separation that was found, in J/m²", "methods_and_checks": ["Plane-wave DFT, at 0 K, with the other methods as single points. Each quenched film is another random sample. In our first ten, a film's three samples spanned a median 19% in resistance, and 5% (but up to 42%) in rigid work. So a difference of that size between members may be chance, however well the methods agree on it. The stack is parted at the weakest rigid cut that was found, which may run through the film, along one of its faces or just inside a lead. The rigid work of separation leaves each half's atoms as they were. Works of adhesion missed our lab check, on 12 similar pairs, nearly all with Cu. Clean cells at 0 K differed from the measurements, most of which were made hot, by 99% of their size on average (10 too high)."], "members": [{"member": "about 10 Å of melt-quenched TaN", "note": "The film is disordered, apart from any layering: in its most ordered slice of 16 heavy atoms, the strongest Bragg peak off the normal has 0.81 of a lattice's amplitude, against 0.70 for random places. Of its 37 N atoms, the lower lead bonds to 2 and the upper to 3. The cut parts the whole film cleanly from the upper lead. Other samples, in r²SCAN: 3.95 and 3.58.", "r²SCAN": 3.99, "PBEsol": 4.24, "RPBE": 3.43}, {"member": "about 10 Å of melt-quenched TiN", "note": "The film is disordered, apart from any layering: in its most ordered slice of 16 heavy atoms, the strongest Bragg peak off the normal has 0.83 of a lattice's amplitude, against 0.69 for random places. Of its 40 N atoms, the lower lead bonds to 4 and the upper to 4. The cut parts the whole film cleanly from the upper lead. Other samples, in r²SCAN: 3.13 and 3.38.", "r²SCAN": 3.26, "PBEsol": 3.52, "RPBE": 2.75}], "agreement": {"margin": 0.05, "all methods": {"on_each_member's_sign": {"agree": 2, "disagree": 0}, "on_each_pair's_order": {"agree": 1, "disagree": 0}}, "PBEsol against r²SCAN": {"on_each_member's_sign": {"agree": 2, "disagree": 0}, "on_each_pair's_order": {"agree": 1, "disagree": 0}, "mean_difference": 0.255, "mean_absolute_difference_as_percent_of_the_mean_size": 7.0, "mean_absolute_difference_in_changes_between_members_as_percent_of_their_mean_size": 1.4}, "RPBE against r²SCAN": {"on_each_member's_sign": {"agree": 2, "disagree": 0}, "on_each_pair's_order": {"agree": 1, "disagree": 0}, "mean_difference": -0.535, "mean_absolute_difference_as_percent_of_the_mean_size": 14.8, "mean_absolute_difference_in_changes_between_members_as_percent_of_their_mean_size": 6.8}}}]}